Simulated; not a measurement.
{"formula": "Ra2In2O5", "space_group": "Ima2", "property": "point defect", "of": {"defect": "O vacancy", "site": ["O", "8c", 0.0064, 0.7459, 0.2497]}, "method": {"name": "r²SCAN supercell at one k-point, searched from several starting structures in PBEsol, corrected for its size, and set against HSE06's band edges", "program": "VASP 6.6.1, with our DFT code for the band edges and the permittivity, and pydefect 0.10.1 for the correction", "known_error": "Seven anion vacancies' levels were 0.6 eV from measured ones on average; formation energies were 0.5 eV off for Schottky and Frenkel pairs, nearly all in halides, and a like calculation of neutral oxygen vacancies was 0.8 eV off."}, "notes": ["The remaining notes are on the crystal's structure and ground state.", "Nearly all the compounds of Ra from which the hull is built are copies of like elements' compounds, so a missing competing phase is likelier than usual.", "The gap of an oxide of Zn, Cd, In or tetravalent Sn in r²SCAN is often half the real one."], "caution": "Some of these results are doubtful; see the notes after them.", "structure": {"cell": {"a": 16.945, "b": 6.203, "c": 6.092}, "sites": [["Ra", "8c", 0.1112, 0.0101, 0], ["In", "4a", 0, 0, 0.4961], ["In", "4b", 0.25, 0.5599, 0.0163], ["O", "4b", 0.25, 0.6521, 0.3433], ["O", "8c", 0.0064, 0.7459, 0.2497], ["O", "8c", 0.1366, 0.0491, 0.4784]], "relaxed_in": "r²SCAN", "starting_structure": "a guess, made by putting other elements into another crystal's structure, with its cell estimated from like compounds, by learned potentials and a fit to DFT's volumes"}, "values": {"host_band_gap_eV": 1.89, "stable_charges": [2, 1, 0], "further_charges_may_be_stable": true, "transition_levels": [{"charges": "+2/+1", "above_valence_band_eV": 1.83, "below_conduction_band_eV": 0.06, "kind": "shallow donor"}, {"charges": "+1/0", "above_valence_band_eV": null, "below_conduction_band_eV": null}], "formation_energy_with_fermi_level_at_valence_band_top_eV": {"+2": -2.88, "+1": -1.05, "0": 0.83}, "formation_energy_with_fermi_level_in_mid_gap_eV": -0.99, "growth_for_these_energies": {"favours_the_defect": "most", "chemical_potentials_from_elements_at_0_K_eV": {"O": -3.13}, "in_equilibrium_with": ["the phases into which the crystal would decompose, in its place", "solid Ra₃In₄O₉ (structure by analogy)", "solid Ra₃In₂O₆ (structure by analogy)", "solid RaIn₄ (structure by analogy)"]}, "opposite_growth": {"chemical_potentials_from_elements_at_0_K_eV": {"O": -1.1}, "in_equilibrium_with": ["the phases into which the crystal would decompose, in its place", "O₂ gas at 1000 K and 1 bar"], "adds_to_formation_energy_eV": 2.03}}, "ground_state": {"method": "r²SCAN", "program": "our DFT code", "energy_above_hull_meV_per_atom": 10, "magnetic_order": "none"}, "notes_on_the_results": {"notes": ["Charges from +2 to 0 were calculated, in a supercell of 72 atoms whose images lie 9.5 Å apart. There, at one mean-value k-point, away from Γ, VASP relaxed eight defect structures with PBEsol, and then, with r²SCAN, the best at each charge that the defect held. A relaxation stops, often at its first step in the second functional, once it is predicted to gain under 4 meV more in the first or 8 meV in the second, and that gain is counted. One that runs out of steps may have up to 50 meV left. The size correction (after Kumagai and Oba) uses a static permittivity of 13.5 to 16.4 by axis. Of three sites it is on the one that is lowest at a charge of +2, by 0.55 and 1.13 eV in PBEsol. Its other charges were started only there, and on another site its levels may differ.", "Aligned by the mean electrostatic potential, HSE06's valence-band top lies 0.56 eV below r²SCAN's, and its conduction-band bottom 0.17 eV above r²SCAN's, whose gap is 1.15 eV with the supercell's settings. These values leave out spin–orbit coupling, which hardly changes the ground state's gap. Unless it is said below, a deep level stays put while those edges move, so its depth changes by that edge's shift.", "The level (+2/+1) is shallow: no deeper state of its electron was found by a search that began in PBEsol, and a hydrogen-like model with a calculated band mass of 0.23 free-electron masses binds it by roughly 0.059 eV. The level (+1/0) is shallow: no deeper state of its electron was found by a search that began in PBEsol, and a hydrogen-like model with a calculated band mass of 0.23 free-electron masses binds it by roughly 0.015 eV. It isn't clear whether one of its orbitals shifts with a band edge from r²SCAN to HSE06, which leaves its donor level and its acceptor level unsettled.", "At a charge of +2, its 2 nearest In (at first 2.18 Å away) move about 0.25 Å outwards.", "These energies put the crystal 10 meV per atom above its competing phases of other formulas, which is within the functional's error, so it is taken as level with them, which narrows the chemical potentials' range or fixes them.", "No run was made at a negative charge, since the search stops where PBEsol shows no level of the defect's own for more electrons, so such a state isn't ruled out.", "These numbers aren't settled, and are only for information. Counted from the valence-band top, the runs put the level (+1/0) at 1.87 eV.", "O₂ is taken as no richer than at 1000 K and 1 bar, and all else is at 0 K. With the Fermi level less than 1.44 eV above the valence-band top its energy is below zero, so it would form until it had pushed the Fermi level back."]}, "run_times": {"this_property": ["Our DFT code, r²SCAN single point (18 atoms, 32 k-points): 44 s on 4 vCPUs (Intel Xeon).", "Our DFT code, HSE06 single point with band energies (18 atoms, 32 k-points, bands at 1 k-point): 2.8 min on 32 vCPUs (Intel Xeon).", "Our DFT code, r²SCAN single point with band energies (18 atoms, 64 k-points, bands at 4 k-points): 84 s on 4 vCPUs (Intel Xeon).", "Our DFT code, r²SCAN DFPT Γ-point phonons, permittivity and Born charges with their ground state (18 atoms, 75 k-points, 192-point k-mesh for the field's response in a reduced basis): 44 min on 16 vCPUs (Intel Xeon).", "pydefect, finite-size charge corrections, 7 runs: 2 to 3 s each on 4 vCPUs, summing to 19 s.", "Its runs, timed or not, include those on the perfect crystal, and any on an element, but not those behind its hull of competing phases."]}}